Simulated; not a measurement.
{"material": "amorphous B₅₅Si₃₉O₆ at 2.184 g/cm³", "family": "covalent amorphous films", "design": {"base": "B", "second": "O", "second_percent": 6, "third": "Si", "third_percent": 39, "fourth": null, "fourth_percent": 0, "packing": 91}, "nominal_atomic_percent": {"B": 55.0, "O": 6.0, "Si": 39.0}, "method": "One cell of this glass, which learned potentials quenched from the melt and DFT then relaxed. One cell's values scatter about the glass's. Springs hindered gas molecules from forming while it was hot, and where there is Si they also hinder any O from bonding to C or H. The density is an input. So fast a quench leaves far more dangling bonds than a real film has, and the composition may really crystallise or unmix. VASP then calculated the cells in r²SCAN+rVV10 at one k-point, without spin. A cell counts as relaxed if no force is over 0.15 eV/Å. A learned potential proposes how the ions follow a strain or a field, and directions in which it slides are pinned. That can leave one cell's modulus a fifth too high. The moduli are Voigt's averages, an upper bound. Neighbours are counted within 0.4 Å of the sum of their covalent radii but not across four-membered rings, and their means are over the atoms other than hydrogen. The mean bond length averages each kind of bond's median, and leaves out bonds to hydrogen. The formation energy is from the elements' crystals and molecules, whose runs had their own cutoff and k-meshes, with no correction. The electrons' responses are plain r²SCAN's. The spectrum is of independent electrons on a finer mesh, with the empty bands raised by HSE06's shift. The index is at 633 nm, from ε∞ in a finite field, with that spectrum's dispersion. A defect's absorption can pull a cell's index below √ε∞.", "check_against_measurements": {"summary": "Against measurements on deposited films, at their measured densities, this method's mean error, and its root-mean-square error in a change, were: Young's modulus 15% high and 31% (9 cases, and 4 with no value); index 31% high and 76% (10 cases, and 7 with no value); dielectric constant κ 4% low and 23% (13 cases, and 1 with no value). Over amorphous materials of all sorts, they were 1% high and 2% for 50 bond lengths, and 1% high and 13% for 53 coordination numbers. The index did no better than predicting no change. No formation energy or thermal conductivity was compared.", "properties": {"Young's modulus": {"bar": "missed, with an error in a change of 31%, against a bar of 22% and 143% for predicting no change", "least_change_taken_as_resolved": "37%"}, "dielectric constant κ": {"bar": "missed, with an error in a change of 23%, against a bar of 15% and 40% for predicting no change", "least_change_taken_as_resolved": "27%"}, "mean bond length": {"bar": "missed, with an error in a change of 2.7% among films, against a bar of 2% and 22% for predicting no change", "least_change_taken_as_resolved": "4%"}, "mean coordination number": {"bar": "missed, with an error in a change of 13% (15% among films), against a bar of 10% and 69% for predicting no change", "least_change_taken_as_resolved": "17%"}}, "failed": {"refractive index": "an error in a change of 76%, against a bar of 3.5% and 18% for predicting no change"}}, "atoms_in_the_cell": {"B": 56, "O": 6, "Si": 40}, "density_g_per_cm3": 2.184, "youngs_modulus_gpa": 125.801, "mean_coordination": 4.51, "mean_bond_length_angstrom": 1.97, "formation_energy_ev_per_atom": 0.146, "pressure_gpa": -3.573, "bulk_modulus_gpa": 81.004, "shear_modulus_gpa": 50.679, "failures": [], "structure_from_the_learned_potential": {"cubic_cell_side_angstrom": 11.153, "positions_angstrom": {"B": [[4.919, 2.113, 9.82], [1.131, 7.518, 4.236], [7.251, 8.802, 5.665], [0.587, 1.236, 4.09], [10.185, 9.803, 2.446], [0.26, 5.108, 5.839], [0.241, 10.267, 7.768], [2.696, 7.089, 5.158], [9.891, 6.377, 0.906], [3.368, 1.789, 8.97], [8.323, 1.668, 4.309], [2.865, 5.201, 4.387], [10.33, 0.054, 6.682], [0.236, 1.028, 7.63], [11.0, 7.573, 5.351], [3.02, 5.57, 6.094], [7.794, 7.417, 6.328], [0.894, 0.264, 9.195], [8.358, 6.976, 0.844], [10.215, 8.88, 8.648], [1.518, 5.266, 6.99], [7.625, 0.033, 3.938], [4.965, 10.378, 5.056], [10.707, 1.483, 9.249], [0.86, 10.682, 4.502], [3.692, 1.165, 10.587], [8.986, 8.813, 6.146], [10.946, 6.182, 4.336], [5.774, 1.927, 6.743], [10.445, 7.151, 8.371], [9.15, 2.662, 3.137], [1.363, 7.947, 5.947], [9.773, 9.742, 10.259], [10.791, 1.966, 2.488], [10.418, 5.49, 2.449], [10.826, 0.112, 10.463], [10.365, 9.779, 4.209], [5.143, 1.61, 8.207], [1.87, 4.33, 5.526], [9.594, 4.245, 3.397], [0.361, 6.765, 6.973], [9.556, 9.87, 7.272], [6.625, 10.055, 4.663], [10.505, 0.218, 4.98], [7.348, 8.197, 1.161], [10.321, 3.519, 1.995], [2.206, 6.896, 6.993], [5.226, 9.317, 3.72], [10.102, 4.705, 4.97], [10.038, 1.423, 3.908], [3.733, 10.392, 6.212], [9.367, 5.82, 3.854], [9.266, 10.954, 3.707], [5.725, 4.306, 9.28], [2.687, 0.256, 9.491], [0.212, 9.843, 9.543]], "O": [[8.243, 4.187, 10.722], [1.098, 1.818, 6.885], [4.93, 4.643, 8.246], [9.959, 8.596, 5.079], [2.721, 2.912, 8.568], [5.382, 3.367, 10.209]], "Si": [[8.281, 10.073, 8.768], [5.812, 7.525, 6.876], [8.001, 0.566, 0.96], [4.774, 2.214, 3.127], [3.837, 1.026, 1.35], [10.439, 0.358, 1.34], [9.321, 4.133, 6.945], [0.964, 9.259, 3.037], [1.674, 9.919, 6.192], [10.891, 6.36, 10.225], [4.969, 6.128, 1.803], [6.467, 9.943, 0.562], [1.683, 4.175, 8.689], [1.765, 2.284, 5.446], [4.187, 11.001, 8.094], [4.231, 8.425, 5.271], [7.527, 2.659, 5.931], [4.265, 1.299, 5.376], [7.457, 5.241, 9.688], [6.333, 7.782, 2.945], [2.054, 5.933, 10.268], [8.929, 0.768, 9.942], [2.533, 8.982, 1.18], [7.07, 1.698, 2.727], [2.748, 6.624, 1.231], [2.92, 7.577, 8.837], [8.704, 6.261, 7.815], [9.772, 4.323, 0.163], [10.663, 3.491, 9.078], [5.244, 7.78, 9.158], [1.465, 5.827, 3.051], [7.602, 6.485, 4.491], [4.501, 10.021, 1.94], [2.11, 9.502, 10.036], [9.405, 8.783, 0.903], [6.358, 6.752, 11.111], [6.008, 9.928, 9.385], [4.915, 5.318, 6.722], [6.34, 4.553, 5.059], [4.572, 4.513, 3.49]]}}, "structure_relaxed_by_dft": {"cubic_cell_side_angstrom": 11.153, "positions_angstrom": {"B": [[4.915, 2.128, 9.872], [1.102, 7.587, 4.309], [7.164, 8.686, 5.599], [0.678, 1.171, 4.273], [10.044, 9.862, 2.512], [0.255, 5.009, 5.867], [0.203, 10.298, 7.772], [2.704, 7.078, 5.155], [9.804, 6.426, 0.781], [3.381, 1.726, 9.04], [8.455, 1.507, 4.232], [3.001, 5.204, 4.463], [10.295, 0.174, 6.757], [0.258, 1.04, 7.653], [11.0, 7.582, 5.436], [3.053, 5.579, 6.159], [7.811, 7.411, 6.341], [0.921, 0.273, 9.197], [8.258, 7.031, 0.7], [10.18, 8.925, 8.621], [1.526, 5.219, 7.019], [7.585, 0.036, 3.943], [4.993, 10.402, 5.063], [10.774, 1.482, 9.297], [0.875, 10.634, 4.576], [3.682, 1.177, 10.64], [8.957, 8.85, 6.179], [11.008, 6.234, 4.404], [5.871, 1.841, 6.79], [10.419, 7.18, 8.377], [9.134, 2.646, 3.069], [1.381, 7.975, 6.023], [9.775, 9.741, 10.284], [10.597, 2.074, 2.23], [9.982, 5.443, 2.196], [10.839, 0.127, 10.451], [10.393, 9.827, 4.334], [5.259, 1.529, 8.296], [1.963, 4.292, 5.566], [9.608, 4.228, 3.35], [0.373, 6.841, 7.026], [9.483, 9.956, 7.248], [6.634, 10.026, 4.66], [10.518, 0.26, 5.027], [7.269, 8.258, 1.114], [10.172, 3.615, 1.816], [2.188, 6.875, 7.04], [5.191, 9.313, 3.706], [10.229, 4.683, 4.836], [10.178, 1.39, 3.723], [3.728, 10.367, 6.239], [9.467, 5.872, 3.798], [9.297, 11.001, 3.802], [5.698, 4.321, 9.289], [2.699, 0.205, 9.57], [0.207, 9.829, 9.539]], "O": [[8.217, 4.214, 10.526], [1.215, 1.789, 6.937], [4.913, 4.571, 8.215], [9.96, 8.634, 5.133], [2.782, 2.873, 8.602], [5.351, 3.405, 10.24]], "Si": [[8.274, 10.076, 8.815], [5.793, 7.477, 6.851], [7.892, 0.583, 0.861], [4.824, 2.221, 3.153], [3.83, 1.029, 1.401], [10.342, 0.334, 1.303], [9.401, 4.119, 6.931], [0.889, 9.296, 3.047], [1.676, 9.917, 6.255], [10.909, 6.388, 10.183], [5.002, 6.13, 1.797], [6.332, 9.975, 0.529], [1.744, 4.126, 8.716], [1.892, 2.247, 5.501], [4.179, 10.998, 8.091], [4.214, 8.448, 5.269], [7.622, 2.553, 5.894], [4.335, 1.324, 5.393], [7.391, 5.327, 9.603], [6.311, 7.804, 2.95], [2.044, 5.844, 10.323], [8.923, 0.812, 9.904], [2.449, 8.926, 1.199], [7.109, 1.697, 2.697], [2.756, 6.583, 1.272], [2.897, 7.518, 8.891], [8.714, 6.258, 7.792], [9.746, 4.345, 11.1], [10.702, 3.454, 8.99], [5.222, 7.78, 9.117], [1.677, 5.971, 3.264], [7.67, 6.484, 4.477], [4.404, 9.999, 1.959], [2.09, 9.444, 10.069], [9.326, 8.796, 0.932], [6.292, 6.792, 11.068], [5.964, 9.941, 9.367], [4.956, 5.269, 6.713], [6.451, 4.51, 5.066], [4.686, 4.506, 3.501]]}}, "run_times": ["melt and quenches on learned NEPs in LAMMPS, and an anneal on PET-MAD-S 1.6, 6 runs (98 to 102 atoms): 3,614 to 5,274 s each on 4 vCPUs (AMD EPYC).", "r²SCAN+rVV10 relaxation in VASP, 6 runs (98 to 102 atoms): 646 to 1,896 s each on 16 vCPUs (AMD EPYC, Intel Xeon).", "r²SCAN response to a field in VASP, with no result, 2 runs: 76 to 3,695 s each on 16 vCPUs (AMD EPYC, Intel Xeon).", "r²SCAN+rVV10 elastic constants in VASP, 6 runs (98 to 102 atoms): 791 to 1,743 s each on 16 vCPUs (AMD EPYC, Intel Xeon).", "HSE06 levels in VASP, 4 runs (98 to 102 atoms): 86 to 116 s each on 16 vCPUs (AMD EPYC, Intel Xeon).", "r²SCAN optical spectrum in VASP, 4 runs (98 to 102 atoms): 299 to 614 s each on 16 vCPUs (AMD EPYC, Intel Xeon).", "r²SCAN response to a field in VASP, 2 runs (98 to 102 atoms): 2,264 to 2,557 s each on 16 vCPUs (AMD EPYC).", "r²SCAN+rVV10 force constants in VASP, 2 runs (98 to 102 atoms): 806 to 948 s each on 16 vCPUs (AMD EPYC, Intel Xeon)."]}